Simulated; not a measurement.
{"formula": "C18H16N4O2S", "space_group": "P1", "property": "orbital make-up of the electronic states", "method": {"name": "r²SCAN+rVV10, with Löwdin's projections of the states", "program": "our DFT code", "known_error": "In our tests on 61 crystals, our DFT code and VASP agreed within 0.05 eV on a centre and 1 point on a share nine times in ten, but another choice of orbitals often changes a share by 10 to 60% of itself, and typically moves a centre by 0.1 eV, or by 0.3 for an early metal's d and 0.7 for a metal's p."}, "notes": ["Our DFT code projects the states on free atoms' orbitals, made orthogonal by Löwdin's method, and our own script averages over energy, so counts and shares are approximate.", "A shell's centre is the mean energy of the middle 80% of its filled states, over all its element's atoms, and its marks are the means around their 10% and 90% points. Its count includes its share of the bonds, so a formally empty shell has one too.", "What a shell has below the lowest energy that is counted, as in the 2s bands of N, O and F, is left out, so its count can be short.", "Energies are from the valence-band top, and states are counted down to −12 eV. A shell may have gaps between its marks, so its centre is a mean and needn't be a level. Weight in a distant band can pull a mark far out, and the centre too.", "The shares of the highest filled and the lowest empty state are means over any states that are degenerate with them. Those within 0.3 eV can differ, since a flatter band nearby can outweigh that state.", "The rest of the states lies in shells that aren't named, such as most elements' outer s, or in no orbital, as between the atoms.", "The remaining notes are on the crystal's structure and ground state.", "In a crystal of molecules, the gap in r²SCAN+rVV10 was typically 35 to 45% narrower than by G₀W₀ in our tests."], "structure": {"cell": {"a": 5.96, "b": 7.157, "c": 9.693, "alpha": 101.92, "beta": 92.56, "gamma": 108.37}, "sites": [["C", "1a", 0, 0, 0], ["C", "1a", 0.0085, 0.4557, 0.2708], ["C", "1a", 0.1111, 0.97, 0.2686], ["C", "1a", 0.1319, 0.5272, 0.0157], ["C", "1a", 0.1863, 0.9711, 0.4194], ["C", "1a", 0.2111, 0.5809, 0.6529], ["C", "1a", 0.2435, 0.5195, 0.242], ["C", "1a", 0.2816, 0.0293, 0.1783], ["C", "1a", 0.281, 0.7898, 0.7149], ["C", "1a", 0.3963, 0.524, 0.5995], ["C", "1a", 0.4039, 0.3268, 0.5205], ["C", "1a", 0.5169, 0.8899, 0.7066], ["C", "1a", 0.6592, 0.1058, 0.7558], ["C", "1a", 0.7027, 0.4309, 0.9132], ["C", "1a", 0.816, 0.9326, 0.0793], ["C", "1a", 0.8301, 0.4291, 0.1645], ["C", "1a", 0.873, 0.9181, 0.2162], ["C", "1a", 0.8912, 0.4635, 0.0327], ["H", "1a", 0.0325, 0.4757, 0.6466], ["H", "1a", 0.0546, 0.8524, 0.4555], ["H", "1a", 0.0733, 0.1746, 0.5721], ["H", "1a", 0.1865, 0.5561, 0.9144], ["H", "1a", 0.162, 0.8655, 0.761], ["H", "1a", 0.3568, 0.9448, 0.4268], ["H", "1a", 0.3887, 0.5421, 0.3224], ["H", "1a", 0.4684, 0.0671, 0.2155], ["H", "1a", 0.4424, 0.1466, 0.9112], ["H", "1a", 0.574, 0.5021, 0.9533], ["H", "1a", 0.6323, 0.892, 0.0349], ["H", "1a", 0.6449, 0.3828, 0.1836], ["H", "1a", 0.7332, 0.8658, 0.2813], ["H", "1a", 0.7826, 0.4972, 0.828], ["H", "1a", 0.9637, 0.0201, 0.8943], ["H", "1a", 0.964, 0.4278, 0.3734], ["O", "1a", 0.5796, 0.3175, 0.4599], ["O", "1a", 0.8498, 0.1765, 0.7079], ["N", "1a", 0.2103, 0.164, 0.5153], ["N", "1a", 0.2295, 0.0455, 0.0468], ["N", "1a", 0.3063, 0.5567, 0.1174], ["N", "1a", 0.5718, 0.2168, 0.8541], ["S", "1a", 0.6531, 0.7279, 0.6205]], "relaxed_in": "r²SCAN+rVV10", "starting_structure": "a measured one from the Crystallography Open Database"}, "values": {"filled_shells": {"C 2p": {"electrons_per_atom": 2.7, "centre_eV": -4.73, "lower_mark_eV": -9.3, "upper_mark_eV": -0.8}, "H 1s": {"electrons_per_atom": 0.7, "centre_eV": -5.66, "lower_mark_eV": -9.7, "upper_mark_eV": -2.8}, "O 2p": {"electrons_per_atom": 4.7, "centre_eV": -2.65, "lower_mark_eV": -6.3, "upper_mark_eV": -0.5}, "N 2p": {"electrons_per_atom": 3.6, "centre_eV": -3.99, "lower_mark_eV": -9.3, "upper_mark_eV": -0.4}, "S 3p": {"electrons_per_atom": 3.7, "centre_eV": -3.27, "lower_mark_eV": -7.0, "upper_mark_eV": -0.9}}, "shares_within_0.3_eV_of_the_valence_band_top_percent": {"N 2p": 51, "C 2p": 32, "H 1s": 5, "O 2p": 4, "the rest": 8}, "shares_within_0.3_eV_of_the_conduction_band_bottom_percent": {"C 2p": 59, "S 3p": 14, "O 2p": 11, "N 2p": 10, "H 1s": 1, "the rest": 5}, "shares_of_the_highest_filled_state_percent": {"N 2p": 54, "C 2p": 30, "H 1s": 5, "O 2p": 3, "the rest": 9}, "shares_of_the_lowest_empty_state_percent": {"C 2p": 60, "S 3p": 14, "O 2p": 11, "N 2p": 9, "H 1s": 2, "the rest": 5}}, "ground_state": {"method": "r²SCAN+rVV10", "program": "our DFT code", "energy_above_hull_meV_per_atom": 208, "magnetic_order": "none"}, "run_times": {"this_property": ["Our DFT code, r²SCAN+rVV10 single point with density of states (41 atoms, 60 k-points, 540-point k-mesh for the density of states): 2.3 min on 16 vCPUs (AMD EPYC)."]}}